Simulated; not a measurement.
{"formula": "Mn2Sb", "space_group": "P4/nmm", "property": "relaxed structure and ground state", "method": {"name": "PBE", "program": "VASP 6.6.1", "in_general": "The crystal is relaxed with density functional theory in VASP, a plane-wave PAW code, using PBE, a GGA functional, with spin. DFT starts from a learned potential's guess (PET-MAD or PET-OMat) where that lies near the starting structure, and from the starting structure too where the guess goes far. A few collinear magnetic orders are tried wherever a moment survives, and the relaxation keeps the starting symmetry unless such an order lowers it. All this is at 0 K, for perfectly ordered crystals, without zero-point energy, spin–orbit coupling, a Hubbard U or long-range dispersion forces. VASP gives the energies, forces and stresses, and our own optimiser moves the atoms and the cell, with the stress corrected for the finite cutoff."}, "values": {"volume_Å3_per_atom": 16.56, "density_g_per_cm3": 7.74, "formation_energy_eV_per_atom": 0.061, "band_gap_eV": 0.0, "magnetic_order": "ferrimagnetic", "net_spin_moment_μB_per_formula_unit": 1.35, "largest_atomic_spin_moment_μB": 3.36}, "structure": {"origin_choice": 2, "cell": {"a": 3.931, "c": 6.43}, "sites": [["Mn", "2a", 0.75, 0.25, 0], ["Mn", "2c", 0.25, 0.25, 0.2751], ["Sb", "2c", 0.25, 0.25, 0.7055]], "relaxed_in": "PBE", "starting_structure": "a measured one from the Crystallography Open Database", "before_relaxation": {"space_group": "P4/nmm", "origin_choice": 2, "cell": {"a": 4.078, "c": 6.557}, "sites": [["Mn", "2a", 0.75, 0.25, 0], ["Mn", "2c", 0.25, 0.25, 0.2897], ["Sb", "2c", 0.25, 0.25, 0.7207]]}}, "measured": ["Measured at an unlisted temperature: a = 4.078 Å and c = 6.557 Å (Zeitschrift für Kristallographie 171, 23, 1985; COD 9008320). The relaxed volume is 8.9% smaller. In the measured cell, the relaxed fractional coordinates put every atom within 0.10 Å of its measured place."], "notes_on_the_results": {"notes": ["Relaxed Mn₂Sb: space group P4/nmm, 6 atoms in the primitive cell, 16.56 Å³ per atom, 7.74 g/cm³", "Neighbours: Mn1 has 8 Mn (4 at 2.64 and 4 at 2.78 Å) and 4 Sb at 2.73 Å [cuboctahedron]. Mn2 has 4 Mn at 2.64 Å and 5 Sb (1 at 2.77 and 4 at 2.78 Å). Sb has 9 Mn (4 at 2.73, 1 at 2.77 and 4 at 2.78 Å). The shortest Sb–Sb distance is 3.84 Å.", "Formation energy: 0.061 eV per atom, from α-Mn (space group I-43m, taken as ferrimagnetic, unlike the real metal) and rhombohedral Sb (space group R-3m).", "Magnetism: ferrimagnetic, with a net moment of 1.35 μB per formula unit (μ₀M = 0.316 T). Spins are opposed in all of the Mn1–Mn2 pairs at 2.64 Å and in none of the Mn1–Mn1 pairs at 2.78 Å. The moments within atomic spheres, whose radii are about 0.4 of each atom's shortest bond and so grow with it, are Mn1 −2.13, Mn2 3.36 μB.", "This is the lowest state found from 19 collinear starts. On the structure relaxed from parallel spins, rougher runs with fewer k-points give the states these energies in meV per Mn, by the share of pairs that are opposed: this order (all of Mn1–Mn2 at 2.72 Å, none of Mn2–Mn2 at 3.88 Å and all of Mn1–Mn2 at 4.98 Å), −116; all of Mn1–Mn2 at 2.72 Å, all of Mn2–Mn2 at 3.88 Å and none of Mn1–Mn2 at 4.98 Å, −85; half of Mn1–Mn2 at 2.72 Å, all of Mn2–Mn2 at 3.88 Å and half of Mn1–Mn2 at 4.98 Å, −36; parallel, 0. With each relaxed and with the full k-points, this state lies 125 meV per Mn below parallel spins. The list leaves out further states, from −30 up.", "Band gap (PBE): none, so it is a metal. The density of states at the Fermi level, averaged over about 0.1 eV, is 0.73 per eV per atom. Its spin polarisation is 21%, in favour of the majority spin."]}, "run_times": {"this_calculation": ["VASP, PBE single point, 23 runs (spin-polarised): from 24 s (6 atoms, 75 k-points, light settings) to 14 min (6 atoms, 256 k-points, light settings) on 16 vCPUs, summing to 62 min.", "The learned potential PET-OMat, finite-difference Hessian to precondition DFT's relaxation, 4 runs (6 atoms): 9 to 10 s each on 4 vCPUs (AMD EPYC), summing to 39 s.", "VASP, PBE relaxation, 4 runs (6 atoms, spin-polarised): from 1.7 min (192 k-points, 2 steps) to 8.0 min (192 k-points, 6 steps) on 16 vCPUs, summing to 14 min.", "VASP, PBE single point with band energies (6 atoms, 432 k-points, bands at 115 k-points, spin-polarised): 3.1 min on 16 vCPUs (AMD EPYC).", "Together these used 21 vCPU-hours."]}}